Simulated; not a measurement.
{"formula": "Sr2TiO(PO4)2", "space_group": "Cc", "property": "point defect", "of": {"defect": "O vacancy", "site": ["O", "4a", 0.0017, 0.2075, 0.0037]}, "method": {"name": "r²SCAN supercell at one k-point, searched from several starting structures in PBEsol, corrected for its size, and set against HSE06's band edges", "program": "VASP 6.6.1, with our DFT code for the band edges and the permittivity, and pydefect 0.10.1 for the correction", "known_error": "Seven anion vacancies' levels were 0.6 eV from measured ones on average; formation energies were 0.5 eV off for Schottky and Frenkel pairs, nearly all in halides, and a like calculation of neutral oxygen vacancies was 0.8 eV off."}, "notes": ["Charges from +2 to 0 were calculated, in a supercell of 84 atoms whose images lie 9.8 Å apart. There, at one mean-value k-point, away from Γ, VASP relaxed seven defect structures with PBEsol, and then, with r²SCAN, the best at each charge that the defect held. A relaxation stops, often at its first step in the second functional, once it is predicted to gain under 4 meV more in the first or 8 meV in the second, and that gain is counted. One that runs out of steps may have up to 50 meV left. The size correction (after Kumagai and Oba) uses a static permittivity of 12 to 22 by axis. Of three sites it is on the one that is lowest at a charge of +2, by 1.15 and 1.63 eV in PBEsol. Its other charges were started only there, and on another site its levels may differ. Of the nine sites that O has, only three were calculated.", "In such a compound of Ti, HSE06's gap may be too wide as well as too narrow, and the levels' depths err with it. The edges' error also passes into the formation energies of charged states, and of those with a shallow or localised carrier.", "The remaining notes are on the crystal's structure and ground state.", "In a wide-gap oxide of Ti, V, Nb, Ta, Mo or W, the gap in r²SCAN is typically 0 to 15% below the measured edge of absorption, by our tests."], "caution": "Some of these results are doubtful; see the notes after them.", "structure": {"cell": {"a": 7.376, "b": 15.866, "c": 6.767, "beta": 120.54}, "sites": [["Sr", "4a", -0.0018, 0.0444, -0.0021], ["Sr", "4a", 0, 0.3758, 0.5], ["Ti", "4a", 0.2342, 0.2474, 0.2357], ["P", "4a", -0.0007, 0.1626, 0.5003], ["P", "4a", -0.0006, 0.4236, 0.0001], ["O", "4a", 0.0017, 0.2075, 0.0037], ["O", "4a", 0.11, 0.1068, 0.7135], ["O", "4a", 0.1219, 0.3643, 0.214], ["O", "4a", 0.1563, 0.2224, 0.4769], ["O", "4a", 0.1628, 0.4769, 0.9858], ["O", "4a", 0.3371, 0.0233, 0.5168], ["O", "4a", 0.3433, 0.2771, 0.0221], ["O", "4a", 0.3774, 0.1349, 0.2853], ["O", "4a", 0.3889, 0.3935, 0.7876]], "relaxed_in": "r²SCAN", "starting_structure": "a calculated one from the Materials Project"}, "values": {"host_band_gap_eV": 4.54, "stable_charges": [2, 1, 0], "further_charges_may_be_stable": true, "transition_levels": [{"charges": "+2/+1", "above_valence_band_eV": 3.33, "below_conduction_band_eV": 1.21, "kind": "electron localised at the defect"}, {"charges": "+1/0", "above_valence_band_eV": null, "below_conduction_band_eV": null}], "formation_energy_with_fermi_level_at_valence_band_top_eV": {"+2": -6.06, "+1": -2.73, "0": null}, "formation_energy_with_fermi_level_in_mid_gap_eV": -1.53, "growth_for_these_energies": {"favours_the_defect": "most", "chemical_potentials_from_elements_at_0_K_eV": {"O": -3.62}, "in_equilibrium_with": ["elemental P", "solid TiO₂ from the Materials Project", "solid Sr₃(PO₄)₂ from the Materials Project"]}, "opposite_growth": {"chemical_potentials_from_elements_at_0_K_eV": {"O": -1.1}, "in_equilibrium_with": ["O₂ gas at 1000 K and 1 bar"], "adds_to_formation_energy_eV": 2.52}, "unpaired_electrons": {"+2": 0, "+1": 1}, "capture_of_a_carrier": {"charge_before": 1, "captures": "hole", "zero_phonon_line_eV": 3.33, "relaxation_energy_eV": 1.07, "mean_phonon_energy_meV": 92, "huang_rhys_factor": 11.6, "classical_barrier_to_nonradiative_capture_eV": 1.19, "emission_peak_if_radiative_eV": 2.26, "emission_width_at_300_K_eV": 0.76}}, "ground_state": {"method": "r²SCAN", "program": "our DFT code", "energy_above_hull_meV_per_atom": 0, "magnetic_order": "none"}, "notes_on_the_results": {"notes": ["Aligned by the mean electrostatic potential, HSE06's valence-band top lies 0.79 eV below r²SCAN's, and its conduction-band bottom 0.48 eV above r²SCAN's, whose gap is 3.26 eV with the supercell's settings. Unless it is said below, a deep level stays put while those edges move, so its depth changes by that edge's shift.", "At the level (+2/+1) the electron is localised on a single Ti (one with 5 O neighbours). Its energy is taken from the orbital that it fills, in the distorted cell with that orbital empty, since r²SCAN would spread it out, and moves with the conduction-band bottom from r²SCAN to HSE06. The level (+1/0) isn't given: a further electron may well be held like the one before it, but this method can't show how deeply. It isn't known whether the defect can turn negative.", "At a charge of +2, its 2 nearest Ti (at first 1.75 to 2.01 Å away) move about 0.3 Å outwards. At a charge of +1 the defect has the localised electron. 89% of its orbital is on one Ti. The Ti's 5 bonds to O, of 1.69 to 1.99 Å, lengthen by between 0.06 and 0.12 Å.", "At a charge of +1 the defect can capture a hole from the valence-band top, which frees 3.33 eV. The atoms then move, by 1.9 amu^½ Å in mass-weighted distance, and give 1.07 eV to phonons, so the emission peaks at 2.26 eV. Of that relaxation, 0.42 eV is the correction for the cell's size, mostly for the ions' polarisation beyond it. The motion and its forces are only those within the cell. By the forces that set off that motion, the phonons' mean energy is 92 meV, and so the Huang–Rhys factor is 12. That makes the band 0.74 eV wide at half its height in the cold, and 0.76 eV at 300 K. The two states' parabolas cross 1.2 eV up, which is the classical barrier to capture without light. Any error in HSE06's gap passes into these energies. Stiff modes rule the phonons' mean energy, so the Huang–Rhys factor is a lower bound. The hole is taken from its band's edge, though by this method it first traps itself in this crystal, by 0.93 eV, which would lower the zero-phonon line by as much. In our tests in GaN, this method's emission peaks were 0.15 to 0.9 eV too low.", "By this method an electron also traps itself in the perfect crystal, by 0.80 eV, so no more than the rest of its depth binds it to the defect.", "These numbers aren't settled, and are only for information. With the Fermi level at the valence-band top, the formation energy came out at 1.65 eV or less at a charge of 0. A bound isn't a run's energy, but that of the next charge with a weakly bound carrier added.", "O₂ is taken as no richer than at 1000 K and 1 bar, and all else is at 0 K. With the Fermi level less than 3.03 eV above the valence-band top its energy is below zero, so it would form until it had pushed the Fermi level back."]}, "run_times": {"this_property": ["Our DFT code, r²SCAN single point (28 atoms, 36 k-points): 34 s on 4 vCPUs (Intel Xeon).", "Our DFT code, r²SCAN single point (28 atoms, 120 k-points): 10 s on 16 vCPUs (AMD EPYC).", "Our DFT code, HSE06 single point with band energies (28 atoms, 20 k-points, bands at 1 k-point): 56 s on 16 vCPUs (AMD EPYC).", "Our DFT code, r²SCAN single point with band energies (28 atoms, 60 k-points, bands at 4 k-points): 17 s on 16 vCPUs (Intel Xeon).", "Our DFT code, r²SCAN DFPT Γ-point phonons, permittivity and Born charges with their ground state (28 atoms, 36 k-points, further k-points of its own for the field's response): 4.5 min on 16 vCPUs (Intel Xeon).", "pydefect, finite-size charge corrections, 10 runs: 2 to 4 s each on 4 vCPUs, summing to 30 s.", "Its runs, timed or not, include those on the perfect crystal, and any on an element, but not those behind its hull of competing phases."]}}